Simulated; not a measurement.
{"formula": "K2NaMgF6", "space_group": "Fm-3m", "property": "optical response and colour of a metal", "method": {"name": "r²SCAN", "program": "dft", "known_error": "In our tests on 21 metals, its reflectance near 633 nm missed the measured one by 4 percentage points in the median, but by 19 to 28 in copper, TiN and AuAl₂, and in an earlier test by 38 in VN."}, "notes": ["The spectrum is that of independent particles, without local fields or spin–orbit coupling. The free electrons' damping isn't calculated, but taken as 0.1 eV. The transitions between bands are smeared by 0.1 eV, and their lifetimes, which would smooth peaks and dips, are left out.", "A reflectance is a flat surface's at normal incidence, and the colour is that of its mirror reflection in daylight. They and ε are means over polarisations. The film is free-standing and has that mean ε, and the sunlight is AM1.5G. The sphere is far smaller than the wavelength, and a value for a range is a mean over photon energy.", "These are the figures of the magnetic order that is given, and can change much with that order. The plasma energy and colour can be far off if the moments are false.", "The lowest plasmon is taken as the first energy at which ε₁ rises through zero with an ε₂ under 2, or under 5 if that zero is sharp. The strongest peak of energy loss can lie far higher.", "The remaining notes are on the crystal's structure and ground state.", "r²SCAN can give a metal moments that are too large, or that the real one lacks, and can choose the wrong order."], "caution": "The crystal's structure or ground state is in some doubt; see the notes after the results.", "values": {"unscreened_plasma_energy_of_free_electrons_eV": 1.15, "lowest_plasmon_eV": 1.13, "interband_onset_eV": null, "width_of_clear_window_above_plasmon_eV": 10.4, "reflectance_percent": {"450 nm": 1, "550 nm": 0, "633 nm": 0, "650 nm": 1}, "permittivity_at_633_nm": {"ε1": 0.92, "ε2": 0.21}, "interband_ε2": {"0.5 eV": 2.1, "0.75 eV": 0.98, "1 eV": 0.38, "1.25 eV": 0.05, "1.5 eV": 0.49, "2 eV": 0.11, "3 eV": 0.0, "5 eV": 0.0}, "colour_CIELAB": {"L*": 4, "a*": 0, "b*": -11, "C*": 11}, "sunlight_absorbed_by_an_opaque_piece_percent": 88, "daylight_through_a_10_nm_film_percent": 100, "absorption_of_a_small_sphere_in_water_um2_per_um3": {"400 to 700 nm": 0.7, "700 to 1350 nm": 4.0}, "mean_interband_ε2_from_800_to_2500_nm": 0.63}, "structure": {"cell": {"a": 8.298}, "sites": [["K", "8c", 0.25, 0.25, 0.25], ["Na", "4a", 0, 0, 0], ["Mg", "4b", 0.5, 0.5, 0.5], ["F", "24e", 0.2647, 0, 0]], "relaxed_in": "r²SCAN", "starting_structure": "a calculated one from the Alexandria database"}, "ground_state": {"method": "r²SCAN", "program": "dft", "energy_above_hull_meV_per_atom": 64, "magnetic_order": "ferromagnetic", "kind_of_order_is_decided_in_this_method": false}, "notes_on_the_results": {"notes": ["With the transitions between bands, the lowest plasmon lies at 1.13 eV, where the mean ε₁ rises through zero and ε₂, with the free electrons' part, is 0.20.", "Up to 8 eV, the mean ε₂ of the transitions between bands has a local peak of 0.56 at 1.6 eV. It is already over 1 at 0.3 eV, the lowest energy that is looked at, so no onset is given. But it falls under 1 higher up. Counting only energies below 5 eV, it stays there longest from 0.93 eV, and that stretch ends at 11.53 eV. It stays under 1 from the plasmon up to 11.53 eV, which is a clear window of 10.40 eV.", "Between 0.5 and 5 eV, a small sphere of it in water absorbs with its most prominent peak at 0.63 eV, where its cross-section for each volume is 47 μm² per μm³ and ε is −3.3 + 1.4i. The sphere's plasmon needs ε₁ near −3.5 and a small ε₂.", "The remaining notes are on the crystal's structure and ground state.", "The magnetic order is undecided, since the lowest states are too close to rank with confidence.", "The crystal's carriers and moments are those of holes in its anions' p bands. A functional without exact exchange spreads such holes too far, and so can a hybrid on the same symmetric structure. A real crystal would probably trap them, on single anions or in bonds between two, and not be a magnetic metal."]}, "run_times": {"this_property": ["r²SCAN single point with independent-particle optics (10 atoms, 864 k-points, 85 bands, k·p interpolation between the k-points, spin-polarised): 77 s on 4 vCPUs (Intel Xeon)."]}}